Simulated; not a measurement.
{"formula": "Hg2SnSiP4", "space_group": "I-4", "property": "Seebeck coefficient against doping and temperature", "of": {"carriers": "holes"}, "method": {"name": "Boltzmann equation at a constant relaxation time, on HSE06's bands with spin–orbit coupling, as our own script fitted them to its levels and r²SCAN's", "program": "The DFT code and BoltzTraP2 26.3.1", "known_error": "In our tests on 16 doped crystals with gaps under 1 eV in r²SCAN, it missed 66 measured coefficients by 20 μV/K in the median, and nine in ten by under 70."}, "notes": ["BoltzTraP2 interpolated the bands from 322 k-points that symmetry leaves distinct, and misses further points near the edges by about 2 meV.", "Each mass is that of one parabolic band with as many holes and the same conductivity or Seebeck coefficient.", "The values without an axis are for grains of all orientations side by side.", "While one sign of carrier conducts, the coefficient depends on how the relaxation time changes with energy, and not on its length. The second set of values has scattering in proportion to the density of states, which in doped crystals missed measurements by more, nearly always falling short, and sometimes had the wrong sign.", "The highest power factor is sought among the dopings of 10¹⁷ to 10²¹ per cm³ that give the coefficient the carriers' own sign, and leave the Fermi level within 0.5 eV of the gap.", "Doping only moves the Fermi level in the static crystal's bands, which is crude at 10²¹ per cm³. Phonon drag and polarons are left out, and whether the crystal can be so doped or so heated isn't calculated."], "caution": "Some of these results are doubtful; see the notes after them.", "structure": {"cell": {"a": 5.782, "c": 11.119}, "sites": [["Hg", "2a", 0, 0, 0], ["Hg", "2c", 0, 0.5, 0.25], ["Sn", "2b", 0, 0, 0.5], ["Si", "2d", 0, 0.5, 0.75], ["P", "8g", 0.225, 0.2711, 0.6338]], "relaxed_in": "r²SCAN", "starting_structure": "a calculated one from the Open Quantum Materials Database"}, "values": {"net_doping_per_cm3": [1e+18, 1e+19, 1e+20, 1e+21], "seebeck_coefficient_microvolt_per_K": {"300 K": [511, 322, 162, 55], "600 K": [638, 441, 252, 102], "900 K": [700, 505, 311, 139]}, "seebeck_coefficient_with_scattering_by_density_of_states_microvolt_per_K": {"300 K": [378, 197, 89, 12], "600 K": [528, 333, 162, 37], "900 K": [499, 406, 220, 67]}, "seebeck_coefficient_by_axis_microvolt_per_K": {"a": {"300 K": [529, 335, 163, 56], "600 K": [642, 444, 254, 104], "900 K": [703, 507, 313, 141]}, "c": {"300 K": [487, 302, 160, 52], "600 K": [632, 435, 250, 99], "900 K": [697, 501, 307, 136]}}, "conductivity_over_relaxation_time_1e18_per_ohm_m_s": {"300 K": [0.054, 0.53, 5.1, 44], "600 K": [0.049, 0.49, 4.8, 41], "900 K": [0.043, 0.43, 4.3, 37]}, "conductivity_over_relaxation_time_by_axis_1e18_per_ohm_m_s": {"a": {"300 K": [0.048, 0.48, 4.9, 42], "600 K": [0.046, 0.46, 4.6, 39], "900 K": [0.041, 0.41, 4.1, 36]}, "c": {"300 K": [0.067, 0.64, 5.6, 48], "600 K": [0.055, 0.54, 5.3, 44], "900 K": [0.047, 0.47, 4.6, 39]}}, "undoped_seebeck_coefficient_microvolt_per_K": {"900 K": -428}, "undoped_seebeck_coefficient_with_scattering_by_density_of_states_microvolt_per_K": {"900 K": -622}, "undoped_seebeck_coefficient_by_axis_microvolt_per_K": {"a": {"900 K": -444}, "c": {"900 K": -394}}, "undoped_conductivity_over_relaxation_time_1e18_per_ohm_m_s": {"900 K": 0.0042}, "undoped_conductivity_over_relaxation_time_by_axis_1e18_per_ohm_m_s": {"a": {"900 K": 0.0043}, "c": {"900 K": 0.0042}}, "undoped_carriers_of_each_sign_per_cm3": {"900 K": 1.6e+16}, "fermi_level_below_the_valence_band_top_eV": {"300 K": [-0.07, -0.01, 0.07, 0.24], "600 K": [-0.23, -0.11, 0.02, 0.22], "900 K": [-0.41, -0.23, -0.04, 0.19]}, "conductivity_mass_in_electron_masses": {"300 K": [0.52, 0.53, 0.55, 0.64], "600 K": [0.58, 0.58, 0.59, 0.69], "900 K": [0.65, 0.65, 0.66, 0.77]}, "seebeck_mass_in_electron_masses": {"300 K": [1.1, 1.2, 1.5, 1.8], "600 K": [1.5, 1.5, 1.6, 1.8], "900 K": [1.7, 1.7, 1.7, 1.8]}, "highest_power_factor_over_relaxation_time_1e10_W_per_m_K2_s": {"300 K": 15, "600 K": 44, "900 K": 72}, "doping_at_that_power_factor_per_cm3": {"300 K": 2e+20, "600 K": 6e+20, "900 K": 8e+20}, "seebeck_coefficient_at_that_power_factor_microvolt_per_K": {"300 K": 111, "600 K": 129, "900 K": 152}, "gap_of_these_bands_eV": 1.17}, "ground_state": {"method": "r²SCAN", "program": "dft", "energy_above_hull_meV_per_atom": 16, "magnetic_order": "none"}, "notes_on_the_results": {"notes": ["The bands are r²SCAN's, corrected by a fit to HSE06's own levels at 49 k-points. Near the edges the fit misses a point that is left out of it by about 3 meV, on average.", "The bands have a gap of 1.17 eV, against a gap of 0.77 eV in r²SCAN with spin–orbit coupling.", "Within 0.3 eV of their top, the valence bands have maxima at Γ (one valley), at Γ (one valley, 0.09 eV lower), at Γ (one valley, 0.20 eV lower) and at a point near k = (0.01, 0.57, 0) (4 valleys, in one spin–orbit branch, 0.26 eV lower). Here k is in the reciprocal axes of the conventional cell. Valleys with a barrier of under 15 meV between them count as one. Where the coupling parts the spins, a valley that is named for a point may lie beside it.", "At 900 K and light doping, the undoped crystal's own electrons and holes shrink the second set's values, which then hang on the gap.", "The undoped values hang on the gap, and the coefficient above all on the assumption that electrons and holes have the same relaxation time. At 900 K they hold only for a perfect crystal, since a real one's defects can outnumber so few carriers. At 300 and 600 K the gap is too wide for the sums to give them.", "The remaining notes are on the crystal's structure and ground state.", "Without spin–orbit coupling, a narrow gap in r²SCAN of a compound of Sb, Te, Hg or Tl can be too wide as well as too narrow."]}, "run_times": {"this_property": ["r²SCAN+SOC single point with band energies, 6 runs (8 atoms, 5×5×5 k-mesh): from 10 s (bands at 6 k-points) to 28 s (bands at 122 k-points) on 16 vCPUs (AMD EPYC), summing to 1.7 min.", "Gaussian-process model of a hybrid's correction to the bands, 3 runs: 2 to 3 s each on 4 vCPUs, summing to 8 s.", "HSE06+SOC single point with band energies, 2 runs (8 atoms, 3×3×3 k-mesh, light settings): 95 s (bands at 19 k-points) and 1.7 min (bands at 24 k-points) on 16 vCPUs (AMD EPYC).", "BoltzTraP2, band interpolation and Boltzmann transport (8 atoms, 12 bands, 322 irreducible k-points): 16 s on 4 vCPUs (AMD EPYC).", "BoltzTraP2, band interpolation and search for valleys (8 atoms, 12 bands, 322 irreducible k-points): 13 s on 4 vCPUs (AMD EPYC).", "Together these used 82 vCPU-minutes."]}}